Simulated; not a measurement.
{"formula": "Ba2Ca2BiAsO", "space_group": "I4mm", "property": "phonon spectrum", "method": {"name": "harmonic phonons by finite displacements in r²SCAN+rVV10", "program": "The DFT code for the forces and phonopy 4.13 for the interpolation, with our own scripts for the force constants and sums", "known_error": "In our tests of r²SCAN on insulators without moments, the highest optical frequency at Γ, without any longitudinal shift, was typically 1.3% from the measured one (91 crystals) and the entropy at 298 K 1.2% (62), with nine in ten within about 6 and 4%, but one soft polar mode was 30% too low."}, "notes": ["The force constants are from frozen waves at 4 distinct wavevectors, on a superlattice that is at least 9 Å across.", "The LO–TO splitting is from Born charges and ε∞ found by perturbation theory with r²SCAN.", "The optical frequencies at Γ are without the shift of the longitudinal modes.", "On a superlattice under 10 Å across the displacements may be off by 5% or more, since it has few of the long waves on which they rest.", "The sums over the modes are given whether or not the crystal survives to each temperature, and leave out anharmonicity and thermal expansion.", "An instability between the calculated wavevectors could be missed, as could a weak one to a uniform strain.", "The Debye temperature is that of a Debye spectrum with the same mean frequency, and can lie far from the usual one, which rests on the sound waves.", "The dispersion's lines are in the reciprocal axes of the conventional cell, and run from Γ up to the wave that doubles the primitive cell. A point with * is interpolated, which is least sure for the lowest branches, and can make a real mode imaginary. At ζ = 0 the longitudinal modes have their shift for that direction. On a superlattice under 10 Å across, a low mode with * can be off by half or more, as one was in our test of HfVGe.", "Wavevectors q are in the reciprocal axes of the conventional cell.", "The vibrations are calculated without spin–orbit coupling, which can shift them with such heavy atoms.", "The remaining notes are on the crystal's structure and ground state.", "The ground state's two gaps alone don't show whether spin–orbit coupling has inverted the bands.", "Without spin–orbit coupling, the gap in r²SCAN+rVV10 of a compound of Pb, Bi or Po can be far wider than the real one, as it is in PbTe and Bi₂Te₃.", "With spin–orbit coupling a gap in r²SCAN+rVV10 is usually too narrow, unless the bands are inverted, so it needn't be nearer the real one than the gap without."], "values": {"has_imaginary_modes": false, "highest_frequency_cm-1": 366, "optical_frequencies_at_gamma_cm-1": [58, 58, 68, 93, 93, 93, 106, 106, 128, 129, 129, 151, 167, 228, 228, 278, 278, 303], "highest_longitudinal_frequency_at_gamma_cm-1": 344, "frequencies_at_zone_boundary_cm-1": {"q = (0, 0, 1)": [28, 28, 50, 50, 58, 71, 91, 96, 96, 104, 104, 129, 129, 146, 151, 167, 228, 228, 278, 278, 339], "q = (1/2, 0, 1/2)": [46, 63, 64, 76, 79, 82, 86, 94, 108, 110, 115, 126, 160, 179, 180, 188, 189, 236, 258, 276, 366], "q = (1/2, 1/2, 0)": [58, 60, 60, 70, 73, 77, 96, 98, 108, 112, 112, 119, 119, 134, 170, 171, 247, 251, 297, 344, 345]}, "dispersion_cm-1": {"(ζ, 0, 0)": {"ζ = 0": [0, 0, 0, 58, 59, 68, 93, 93, 100, 106, 107, 128, 129, 151, 156, 167, 228, 228, 278, 303, 321], "ζ = 1/4*": [40, 47, 50, 64, 64, 82, 85, 98, 104, 106, 116, 123, 145, 156, 170, 174, 217, 231, 276, 282, 345], "ζ = 1/2*": [46, 63, 64, 76, 77, 85, 86, 93, 108, 111, 115, 126, 161, 179, 179, 188, 189, 236, 258, 276, 366], "ζ = 3/4*": [43, 51, 54, 59, 72, 81, 85, 98, 103, 103, 115, 125, 144, 158, 163, 174, 218, 231, 277, 290, 337], "ζ = 1": [28, 28, 50, 50, 58, 71, 91, 96, 96, 104, 104, 129, 129, 146, 151, 167, 228, 228, 278, 278, 339]}, "(ζ, ζ, 0)": {"ζ = 0": [0, 0, 0, 58, 59, 68, 93, 93, 100, 106, 107, 128, 129, 151, 156, 167, 228, 228, 278, 303, 321], "ζ = 1/8*": [28, 28, 50, 55, 63, 77, 88, 95, 105, 106, 115, 124, 129, 155, 166, 170, 216, 236, 286, 292, 329], "ζ = 1/4*": [47, 50, 53, 70, 77, 84, 87, 100, 103, 106, 114, 124, 128, 162, 173, 184, 204, 255, 270, 310, 340], "ζ = 3/8*": [55, 57, 62, 72, 75, 79, 94, 103, 108, 108, 112, 121, 122, 148, 168, 173, 238, 251, 285, 334, 345], "ζ = 1/2": [58, 60, 60, 70, 73, 77, 96, 98, 108, 112, 112, 119, 119, 134, 170, 171, 247, 251, 297, 344, 345]}, "(0, 0, ζ)": {"ζ = 0": [0, 0, 0, 58, 58, 82, 93, 93, 99, 106, 106, 129, 129, 148, 151, 167, 228, 228, 278, 278, 344], "ζ = 1/4*": [10, 10, 18, 57, 57, 82, 93, 93, 97, 106, 106, 129, 129, 147, 151, 167, 228, 228, 278, 278, 343], "ζ = 1/2*": [19, 19, 35, 55, 55, 80, 94, 94, 94, 105, 105, 129, 129, 147, 151, 167, 228, 228, 278, 278, 342], "ζ = 3/4*": [25, 25, 50, 51, 51, 76, 92, 95, 95, 104, 104, 129, 129, 146, 151, 167, 228, 228, 278, 278, 340], "ζ = 1": [28, 28, 50, 50, 58, 71, 91, 96, 96, 104, 104, 129, 129, 146, 151, 167, 228, 228, 278, 278, 339]}}, "density_of_states": {"bin_width_cm-1": 20, "percent_of_modes": [0, 1, 10, 14, 12, 16, 7, 4, 9, 3, 2, 3, 4, 4, 4, 1, 2, 3, 1]}, "mean_frequency_cm-1": 145, "mean_frequency_by_element_cm-1": {"Ba": 83, "Ca": 183, "Bi": 76, "As": 116, "O": 288}, "debye_temperature_of_the_mean_frequency_K": 278, "widest_gap_cm-1": 0, "zero_point_energy_meV_per_atom": 26.9, "vibrational_free_energy_meV_per_atom": {"50 K": 26, "100 K": 20, "200 K": -4, "298 K": -39, "600 K": -189, "1000 K": -448}, "vibrational_entropy_J_per_K_mol_atoms": {"50 K": 5.8, "100 K": 15.5, "200 K": 29.5, "298 K": 38.7, "600 K": 55.7, "1000 K": 68.3}, "isochoric_heat_capacity_J_per_K_mol_atoms": {"50 K": 10.1, "100 K": 17.5, "200 K": 22.3, "298 K": 23.7, "600 K": 24.6, "1000 K": 24.8}, "isochoric_specific_heat_at_298_K_J_per_g_K": 0.253, "mean_on_site_force_constant_N_per_m": {"Ba": 65, "Ca": 86, "Bi": 80, "As": 63, "O": 82}, "rms_displacement_along_one_axis_at_298_K_Å": {"Ba": 0.107, "Ca": 0.097, "Bi": 0.092, "As": 0.098, "O": 0.1}, "rms_displacement_along_one_axis_at_0_K_Å": {"Ba": 0.041, "Ca": 0.051, "Bi": 0.034, "As": 0.046, "O": 0.064}, "rms_displacement_by_axis_at_298_K_Å": {"Ba": {"c": 0.116, "perpendicular to c": 0.103}, "Ca": {"c": 0.103, "perpendicular to c": 0.094}, "Bi": {"c": 0.094, "perpendicular to c": 0.091}, "As": {"c": 0.1, "perpendicular to c": 0.097}, "O": {"c": 0.119, "perpendicular to c": 0.089}}}, "structure": {"cell": {"a": 4.805, "c": 17.483}, "sites": [["Ba", "2a", 0, 0, 0], ["Ba", "2a", 0, 0, 0.3368], ["Ca", "4b", 0, 0.5, 0.1577], ["Bi", "2a", 0, 0, 0.7905], ["As", "2a", 0, 0, 0.5391], ["O", "2a", 0, 0, 0.1545]], "relaxed_in": "r²SCAN+rVV10", "starting_structure": "a calculated one from the Open Quantum Materials Database"}, "ground_state": {"method": "r²SCAN+rVV10", "program": "dft", "energy_above_hull_meV_per_atom": 13, "magnetic_order": "none"}, "notes_on_the_results": {"notes": ["The zone's boundary is listed only where a wave doubles the cell. The softest mode there has 42% of its kinetic energy on Bi, 32% on Ba, 13% on Ca and 10% on As, and moves the atoms mostly perpendicular to c. Bi moves furthest.", "The spectrum has no gap wider than 6 cm⁻¹."]}, "run_times": {"this_property": ["r²SCAN+rVV10 single point (7 atoms, 288 k-points): 22 s on 4 vCPUs (AMD EPYC).", "r²SCAN+rVV10 single point, 39 runs: from 8 s (7 atoms, 288 k-points) to 36 s (14 atoms, 144 k-points) on 16 vCPUs, summing to 15 min.", "r²SCAN DFPT permittivity and Born charges with their ground state (7 atoms, 243 k-points, further k-points of its own for the field's response): 57 s on 16 vCPUs (AMD EPYC).", "phonopy, phonon spectrum and thermal properties from given force constants (7 atoms): 2 s on 4 vCPUs (Intel Xeon).", "phonopy, phonon density of states from given force constants (7 atoms): 2 s on 4 vCPUs (Intel Xeon).", "phonopy, phonon dispersion from given force constants (7 atoms): 1 s on 4 vCPUs (Intel Xeon).", "Together these used 4.2 vCPU-hours."]}}